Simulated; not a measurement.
{"formula": "TiWC2", "space_group": "R-3m", "property": "relaxed structure and formation energy", "method": {"name": "r²SCAN", "program": "our DFT code", "known_error": "On alloys and other crystals with few anions or none in our tests, it missed measured formation enthalpies by 0.05 eV per atom and volumes by 1.5% on average. Its competing phases and elements may have used any of our builds. Put on one zero, their energies agreed within 0.13 meV per atom in nine of ten, but about one magnetic run in fifty ended in another state."}, "notes": ["A learned potential took the relaxation's first steps, and DFT finished it. No distortion of lower symmetry was looked for, except any that an order of spins or orbitals brings, so the crystal may be unstable against one.", "The values with spin–orbit coupling rest on a further run, with no atom moved. All the others leave it out. In our tests on six compounds, our DFT code and VASP differed by 0.01 eV per atom on average in the coupling's effect on the formation energy.", "The hull is built from a list of measured and predicted phases of these elements, in the same method. Most of those were relaxed by a learned potential and then loosely by DFT, which in a few left the potential's cell as it was.", "In our tests the cohesive energies of 22 transition metals missed by 0.4 eV per atom on average, and a compound carries its elements' errors in proportion.", "The states at the Fermi level are averaged over about 0.1 eV.", "The formation energy is relative to ω-Ti (lower in r²SCAN than its usual form), bcc W and graphite.", "The relaxed crystal is itself among the listed phases, one from the Materials Project."], "values": {"formation_energy_eV_per_atom": -0.501, "energy_above_hull_meV_per_atom": 110, "cohesive_energy_eV_per_atom": 7.47, "band_gap_eV": 0.0, "states_at_fermi_level_per_eV_per_atom": 0.29, "unenhanced_sommerfeld_coefficient_mJ_per_K2_per_mol_of_atoms": 0.67, "density_g_per_cm3": 10.42, "volume_Å3_per_atom": 10.19, "magnetic_order": "none", "formation_energy_with_spin_orbit_eV_per_atom": -0.484, "band_gap_with_spin_orbit_eV": 0.0, "states_at_fermi_level_with_spin_orbit_per_eV_per_atom": 0.29, "dimensions_of_bonding": 3, "is_polar": false, "nearest_neighbours_Å": {"Ti–C": 2.16, "W–C": 2.17}, "neighbours": {"Ti": "6 C at 2.16 Å, 6 Ti at 3.06 Å and 6 W at 3.07 Å [TiC₆ octahedron]", "W": "6 C at 2.17 Å, 6 W at 3.06 Å and 6 Ti at 3.07 Å [WC₆ octahedron]", "C": "3 Ti at 2.16 Å and 3 W at 2.17 Å"}, "lowest_mixture_of_other_formulas": [{"formula": "Ti2W3C5", "space_group": "P-6m2", "share_of_atoms": 0.625, "formation_energy_eV_per_atom": -0.524, "structure_is_from": "our own calculations"}, {"formula": "Ti2WC3", "space_group": "P6_3/mmc", "share_of_atoms": 0.375, "formation_energy_eV_per_atom": -0.743, "structure_is_from": "our own calculations"}], "energy_above_that_mixture_meV_per_atom": 106}, "structure": {"cell": {"a": 3.059, "c": 15.089}, "sites": [["Ti", "3a", 0, 0, 0], ["W", "3b", 0, 0, 0.5], ["C", "6c", 0, 0, 0.2504]], "relaxed_in": "r²SCAN", "before_relaxation": {"source": "a calculated one from the Alexandria database", "space_group": "R-3m", "cell": {"a": 3.071, "c": 15.141}, "sites": [["Ti", "3a", 0, 0, 0], ["W", "3b", 0, 0, 0.5], ["C", "6c", 0, 0, 0.2507]]}}, "notes_on_the_results": {"notes": ["Through its 6 C, Ti shares edges with 6 Ti and 6 W, and corners with 6 W. Through its 6 C, W shares edges with 6 Ti and 6 W, and corners with 6 Ti.", "The crystal lies 110 meV per atom above another structure of this formula, one from our own calculations in space group P6_3/mmc. That structure has a formation energy of −0.610 eV per atom and 10.2 Å³ per atom, and is listed with 16 atoms in its primitive cell. On its own mesh of k-points, that structure's gap is zero in r²SCAN.", "No lower state came from starting with parallel or opposed spins.", "Its electrons could fill whole bands, but these overlap the next by at least 1.94 eV."]}, "run_times": {"relaxation_and_ground_state": ["The learned potential PET-MAD, first guess at the structure, which DFT may not use (4 atoms): 12 s on 4 vCPUs (AMD EPYC).", "Our DFT code, r²SCAN single point, 8 runs: from 8 s (4 atoms, 864 k-points, spin-polarised, light settings) to 23 s (8 atoms, 432 k-points, spin-polarised, light settings) on 4 vCPUs (Intel Xeon), summing to 1.7 min.", "Our DFT code, r²SCAN relaxation (4 atoms, 864 k-points, 6 steps): 15 s on 4 vCPUs (Intel Xeon).", "Our DFT code, r²SCAN relaxation (4 atoms, 5,324 k-points, 5 steps): 14 s on 16 vCPUs (Intel Xeon).", "Our DFT code, r²SCAN single point with band energies (4 atoms, 1,323 k-points, bands at 522 k-points): 12 s on 4 vCPUs (Intel Xeon).", "Our DFT code, r²SCAN single point with density of states (4 atoms, 4,000 k-points): 18 s on 4 vCPUs (Intel Xeon).", "Our DFT code, r²SCAN+SOC single point with density of states (4 atoms, 4,000 k-points): 12 s on 16 vCPUs (AMD EPYC).", "Together these used 18 vCPU-minutes."]}}